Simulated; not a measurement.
{"property": "XPS core-level shifts at a defect", "host": "bulk hexagonal BN", "formula": "BN", "space_group": "P6_3/mmc", "defect": "Si on a site of B", "symbol": "Si_B(+1)", "charge": 1, "series": ["Core-level shifts of the host's atoms around a guest on a site of B in bulk hexagonal BN"], "method": "Every value is calculated by DFT, and not measured, in the plane-wave PAW program VASP 6.6.1. The cell has 168 sites, on the measured lattice (Wyckoff, Crystal Structures, volume 1, 1963), with one mean-value k-point, a cutoff of 410 eV and the PAW files B_GW, N and Si_GW. The start is the lowest state of this charge in an earlier search of many sites, shapes and spins, in r²SCAN and HSE06. Its relaxation is in the meta-GGA r²SCAN, as a closed shell. That state's bonds, charges and core levels are used to choose at most three atoms, within 5.5 Å of the defect. On that structure, r²SCAN, the screened hybrid HSE06 and the GGA PBEsol give each one's binding energy as the difference of two total energies (ΔSCF), without and with a whole core hole. Its electron leaves the cell, the valence electrons relax, and the atoms and the other core electrons are held. The hole has no spin, and there is no spin–orbit coupling. Such an energy holds a constant of the PAW file, so only its shift is given, from a reference in the same supercell. Our own code aligns each cell with the perfect one by its far atoms' core levels, and takes out the potential of a charged defect's images, as Kumagai and Oba's point charges (Phys. Rev. B 89, 195205) in the crystal's calculated static permittivity. Bader charges are from critic2, with the smooth valence density summed in the whole density's basins, so they can differ from all-electron ones. The warm-ups start from neutral atoms' density, which in a charged cell draws a harmless warning from VASP's mixer (BRMIX).", "definitions": "A positive shift is to a higher binding energy. It's that between two peaks of one sample, with one Fermi level, in the limit of few defects. A defect that moves the Fermi level also moves all the peaks together, which isn't counted. A charged defect's own potential is counted, with no screening by free carriers or by a nearby defect of the other sign. The initial-state part is from the Kohn–Sham core level in the ground state, and the screening part is the rest, which is negative where the electrons screen the hole better than at the reference. The final state is the one that an SCF with a closed shell reached, and there are no satellites, widths or intensities. Few atoms lie beside a dilute defect, so a shift doesn't show that its peak could be seen. A small v is a vacancy.", "lab_check": "This method missed its lab check, whose mark was a mean miss of 25%. On 36 shifts of a host's atom with one or two known bonds changed, r²SCAN's mean miss was 0.63 eV, or 56% of the measured shifts' mean size (59% in HSE06 and 52% in PBEsol). Of the 34 that were measured at 0.3 eV or more, it gave 33 the right sign and 1 almost no shift, but it gave the smaller shift of Si–H in silicon the wrong sign. All are lines of O, C, Si, Ge or As, so no metal's line was checked, and none was measured at a lone defect in a bulk crystal. They are of the same bond at a surface, at an interface or in a film, where its strain, screening and charge differ. Our shift was too large in 13 of the 14 where our defect was charged (mostly O–H), and too small in 15 of the 22 where it was neutral. On 6 shifts between two forms of a guest, mostly in heavily doped or implanted samples, r²SCAN's mean miss was 2.55 eV (89%), with every sign right. Most of that miss is from two shifts in SiO₂ between forms of opposite charge, which it made about 2.5 times too large.", "known_error": "In our tests in r²SCAN, a cell about twice as large moved 35 shifts at 16 charged defects by a mean 0.02 eV (1.5% of their mean size) and at most 0.08, and 12 shifts at 6 neutral ones by a mean 0.04 eV (6%) and at most 0.15, at a deep defect in silicon. A cutoff of 600 eV with harder PAW files for the light elements moved 20 shifts by a mean 0.01 eV (0.7%). Like atoms' core levels in the perfect cells differ by up to 0.04 eV, and mostly by under 0.01, so a shift of under 0.1 eV means little. Searching 61 defects again, with three times the random moves, found a lower state at 7 of their 183 stable charges (4%).", "notes": ["Si's own line isn't given, as this defect is the reference for Si's other forms in this crystal.", "In our test on one pair of gas molecules, the frozen core of this PAW file for B made the B 1s shift 7% larger than all-electron ΔSCF's in PySCF."], "lines": [{"line": "N 1s", "atom": "N3", "which": "the N whose bonds the defect changes most, or one of several such, which is on or near a site of its own, 1.7 Å from the nearest part of the defect", "neighbours_in_r²SCAN": "2 B at 1.44 Å and 1 Si at 1.66 Å", "Bader_charge_in_r²SCAN_e": -2.25, "against": "the line of N in the perfect crystal", "shift_eV": {"r²SCAN": 0.85, "HSE06": 0.86, "PBEsol": 0.84}, "agreement_between_methods": "The three methods agree on the sign. They span 0.02 eV, or 2% of their mean size.", "parts_in_r²SCAN_eV": {"initial_state": 0.87, "screening": -0.02}, "alignment_and_images_included_in_r²SCAN_eV": 0.78, "reference_sites_in_r²SCAN": [{"neighbours": "3 B at 1.45 Å", "Bader_charge_e": -2.22}]}, {"line": "N 1s", "atom": "N5", "which": "of the N at and around the defect, the one with the largest initial-state shift, which is on or near a site of its own, 2.0 Å from the nearest part of the defect", "neighbours_in_r²SCAN": "3 B at 1.53 Å and 1 Si at 1.96 Å", "Bader_charge_in_r²SCAN_e": -2.28, "against": "the line of N in the perfect crystal", "shift_eV": {"r²SCAN": 2.54, "HSE06": 2.62, "PBEsol": 2.45}, "agreement_between_methods": "The three methods agree on the sign. They span 0.17 eV, or 7% of their mean size.", "parts_in_r²SCAN_eV": {"initial_state": 2.75, "screening": -0.21}, "alignment_and_images_included_in_r²SCAN_eV": 0.77, "reference_sites_in_r²SCAN": [{"neighbours": "3 B at 1.45 Å", "Bader_charge_e": -2.22}]}, {"line": "B 1s", "atom": "B12", "which": "of the B at and around the defect, the one with the largest initial-state shift, which is on or near a site of its own, 2.7 Å from the nearest part of the defect", "neighbours_in_r²SCAN": "3 N at 1.43 to 1.53 Å", "Bader_charge_in_r²SCAN_e": 2.21, "against": "the line of B in the perfect crystal", "shift_eV": {"r²SCAN": 1.59, "HSE06": 1.63, "PBEsol": 1.54}, "agreement_between_methods": "The three methods agree on the sign. They span 0.09 eV, or 6% of their mean size.", "parts_in_r²SCAN_eV": {"initial_state": 1.72, "screening": -0.13}, "alignment_and_images_included_in_r²SCAN_eV": 0.76, "reference_sites_in_r²SCAN": [{"neighbours": "3 N at 1.45 Å", "Bader_charge_e": 2.22}]}], "structure_in_r²SCAN": {"shape": "One Si lies 0.85 Å from a 3-fold site of B, with 4 N at 1.66 to 1.96 Å.", "largest_force_eV_per_Å": 0.02, "triplet_above_the_closed_shell_at_this_structure_and_k_point_eV": 4.8, "nearest_and_most_shifted_atoms": {"columns": "atom, x, y and z (Å from the defect's middle), Bader charge (e), and initial-state shift (eV; B 1s and N 1s) from its own site in the perfect crystal, or for one of the defect's own atoms from its reference", "rows": ["Si1 0.000 0.000 0.000 +3.06 –", "N2 -1.369 -0.788 -0.516 -2.26 +0.87", "N3 0.001 1.582 -0.509 -2.25 +0.87", "N4 1.370 -0.788 -0.515 -2.25 +0.87", "N5 -0.002 -0.011 1.958 -2.28 +2.75", "B6 -1.288 -2.214 -0.713 +2.23 +0.97", "B7 1.289 -2.214 -0.712 +2.23 +0.96", "B8 -1.277 2.224 -0.708 +2.23 +0.96", "B9 1.278 2.224 -0.708 +2.23 +0.96", "B10 -2.565 -0.004 -0.709 +2.23 +0.96", "B11 2.565 -0.004 -0.708 +2.23 +0.96", "B12 -0.002 1.480 2.311 +2.21 +1.72", "B13 1.290 -0.758 2.309 +2.21 +1.71", "B14 -1.294 -0.758 2.308 +2.21 +1.71", "N15 0.000 -2.893 -0.731 -2.22 +0.91", "N16 -2.510 1.450 -0.726 -2.22 +0.92", "N17 1.247 2.155 2.428 -2.22 +1.09", "N18 -1.252 2.155 2.427 -2.22 +1.09", "N19 -2.504 -0.014 2.426 -2.22 +1.08", "N20 -1.254 -2.178 2.424 -2.22 +1.08"]}, "primitive_cell_Å": ["2.5040 0.0000 0.0000", "-1.2520 2.1685 0.0000", "0.0000 0.0000 6.6610"], "supercell_matrix": [[-2, 3, -1], [-2, 3, 1], [5, 3, -1]], "nearest_image_Å": 12.8}, "run_times": ["r²SCAN relaxation in VASP, with core levels and a triplet's single point (168 atoms): 327 s on 16 vCPUs (AMD EPYC).", "r²SCAN relaxation of the perfect cell in VASP, with core levels (168 atoms): 107 s on 16 vCPUs (AMD EPYC).", "r²SCAN single point in VASP, and its Bader charges in critic2, 2 runs (168 atoms): 157 to 213 s each on 16 vCPUs (AMD EPYC, Intel Xeon).", "r²SCAN single points without a core hole and with each, in VASP, from a semilocal warm-up, 3 runs (168 atoms): 460 to 671 s each on 16 vCPUs (AMD EPYC, Intel Xeon).", "HSE06 single point without a core hole, in VASP, from a semilocal warm-up, 2 runs (168 atoms): 444 to 569 s each on 16 vCPUs (Intel Xeon).", "HSE06 single point with a core hole, in VASP, from a semilocal warm-up, 5 runs (168 atoms): 361 to 539 s each on 16 vCPUs (AMD EPYC, Intel Xeon).", "PBEsol single points without a core hole and with each, in VASP, from a semilocal warm-up, 3 runs (168 atoms): 134 to 283 s each on 16 vCPUs (AMD EPYC, Intel Xeon).", "PBEsol single point without a core hole, in VASP, from a semilocal warm-up (168 atoms): 57 s on 16 vCPUs (AMD EPYC)."]}